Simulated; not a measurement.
{"formula": "SbO(AsO4)", "space_group": "P2_12_12_1", "property": "infrared spectrum", "method": {"name": "r²SCAN, from the harmonic vibrations at Γ and the Born charges", "program": "dft", "known_error": "In our tests of r²SCAN on 200 measured infrared and Raman lines of 41 crystals, half of the frequencies were within 1.6% and nine in ten within 7%, soft ones worst, but no intensity was compared with a measurement."}, "notes": ["By symmetry, the optical modes are 21A, seen in Raman spectra alone; and 20B1 + 20B2 + 20B3, seen in both Raman and infrared spectra.", "Only a few kinds of bond are examined in naming a mode's motion, so it may also stretch others.", "The lines are at their harmonic, transverse frequencies. Stability away from Γ wasn't calculated. Intensities are areas, averaged over directions and for a mole of the formula as it's written. A relative one has the largest as 100, and is null where symmetry forbids the line. Brackets give the direction of the field that is absorbed. Only the main shares of the kinetic energy are given.", "The values leave out spin–orbit coupling.", "The remaining notes are on the crystal's structure and ground state.", "The gap in r²SCAN is typically 20 to 30% too narrow, by our tests."], "caution": "The crystal's structure or ground state is in some doubt; see the notes after the results.", "structure": {"cell": {"a": 4.923, "b": 8.789, "c": 9.215}, "sites": [["Sb", "4a", 0.1171, 0.152, 0.3972], ["As", "4a", 0.1069, 0.5291, 0.7879], ["O", "4a", 0.0503, 0.5011, 0.9675], ["O", "4a", 0.0797, 0.8243, 0.0283], ["O", "4a", 0.1778, 0.6123, 0.2454], ["O", "4a", 0.1869, 0.0201, 0.8061], ["O", "4a", 0.2226, 0.706, 0.7494]], "relaxed_in": "r²SCAN", "starting_structure": "a calculated one from the Materials Project"}, "values": {"infrared_active_lines": 60, "strongest_line_cm-1": 799, "its_intensity_km_per_mol": 945, "total_intensity_km_per_mol": 4889, "highest_polar_longitudinal_frequency_cm-1": 959, "lines": [{"frequency_cm-1": 34, "symmetry": "A", "relative_intensity": null, "raman_active": true, "kinetic_energy": "O 39%, As 35%, Sb 25%", "motion": "shifts AsO₄ groups"}, {"frequency_cm-1": 96, "symmetry": "B3 (∥ a)", "relative_intensity": 0, "raman_active": true, "kinetic_energy": "O 89%"}, {"frequency_cm-1": 101, "symmetry": "A", "relative_intensity": null, "raman_active": true, "kinetic_energy": "O 60%, As 26%"}, {"frequency_cm-1": 109, "symmetry": "B1 (∥ c)", "relative_intensity": 0, "raman_active": true, "kinetic_energy": "O 54%, As 35%", "motion": "shifts AsO₄ groups"}, {"frequency_cm-1": 115, "symmetry": "A", "relative_intensity": null, "raman_active": true, "kinetic_energy": "O 55%, Sb 37%"}, {"frequency_cm-1": 120, "symmetry": "B1 (∥ c)", "relative_intensity": 0, "raman_active": true, "kinetic_energy": "Sb 44%, O 36%, As 21%"}, {"frequency_cm-1": 126, "symmetry": "B2 (∥ b)", "relative_intensity": 0, "raman_active": true, "kinetic_energy": "Sb 38%, O 34%, As 28%"}, {"frequency_cm-1": 140, "symmetry": "B2 (∥ b)", "relative_intensity": 0, "raman_active": true, "kinetic_energy": "O 77%, As 18%"}, {"frequency_cm-1": 147, "symmetry": "B3 (∥ a)", "relative_intensity": 0, "raman_active": true, "kinetic_energy": "As 40%, Sb 38%, O 22%"}, {"frequency_cm-1": 155, "symmetry": "B2 (∥ b)", "relative_intensity": 0, "raman_active": true, "kinetic_energy": "O 44%, Sb 31%, As 25%"}, {"frequency_cm-1": 164, "symmetry": "B1 (∥ c)", "relative_intensity": 4, "raman_active": true, "kinetic_energy": "Sb 37%, As 34%, O 29%"}, {"frequency_cm-1": 168, "symmetry": "B2 (∥ b)", "relative_intensity": 2, "raman_active": true, "kinetic_energy": "O 48%, As 28%, Sb 25%"}, {"frequency_cm-1": 171, "symmetry": "A", "relative_intensity": null, "raman_active": true, "kinetic_energy": "Sb 42%, O 39%, As 19%"}, {"frequency_cm-1": 173, "symmetry": "B3 (∥ a)", "relative_intensity": 0, "raman_active": true, "kinetic_energy": "O 40%, Sb 38%, As 22%"}, {"frequency_cm-1": 176, "symmetry": "A", "relative_intensity": null, "raman_active": true, "kinetic_energy": "Sb 50%, O 39%"}, {"frequency_cm-1": 183, "symmetry": "A", "relative_intensity": null, "raman_active": true, "kinetic_energy": "O 39%, As 38%, Sb 23%", "motion": "shifts AsO₄ groups"}, {"frequency_cm-1": 193, "symmetry": "B3 (∥ a)", "relative_intensity": 2, "raman_active": true, "kinetic_energy": "O 62%, As 29%"}, {"frequency_cm-1": 202, "symmetry": "B3 (∥ a)", "relative_intensity": 1, "raman_active": true, "kinetic_energy": "O 86%"}, {"frequency_cm-1": 202, "symmetry": "B1 (∥ c)", "relative_intensity": 0, "raman_active": true, "kinetic_energy": "O 86%", "motion": "turns AsO₄ groups"}, {"frequency_cm-1": 207, "symmetry": "A", "relative_intensity": null, "raman_active": true, "kinetic_energy": "O 81%", "motion": "turns AsO₄ groups"}, {"frequency_cm-1": 217, "symmetry": "B2 (∥ b)", "relative_intensity": 6, "raman_active": true, "kinetic_energy": "O 76%, Sb 16%"}, {"frequency_cm-1": 219, "symmetry": "B1 (∥ c)", "relative_intensity": 0, "raman_active": true, "kinetic_energy": "O 69%, Sb 17%"}, {"frequency_cm-1": 225, "symmetry": "B3 (∥ a)", "relative_intensity": 21, "raman_active": true, "kinetic_energy": "O 62%, Sb 26%"}, {"frequency_cm-1": 235, "symmetry": "B1 (∥ c)", "relative_intensity": 9, "raman_active": true, "kinetic_energy": "O 54%, Sb 44%"}, {"frequency_cm-1": 240, "symmetry": "B2 (∥ b)", "relative_intensity": 1, "raman_active": true, "kinetic_energy": "Sb 47%, O 34%, As 19%"}, {"frequency_cm-1": 244, "symmetry": "A", "relative_intensity": null, "raman_active": true, "kinetic_energy": "O 84%"}, {"frequency_cm-1": 245, "symmetry": "B3 (∥ a)", "relative_intensity": 4, "raman_active": true, "kinetic_energy": "Sb 70%, O 29%"}, {"frequency_cm-1": 265, "symmetry": "B1 (∥ c)", "relative_intensity": 15, "raman_active": true, "kinetic_energy": "O 84%"}, {"frequency_cm-1": 292, "symmetry": "B3 (∥ a)", "relative_intensity": 14, "raman_active": true, "kinetic_energy": "O 69%, As 29%", "motion": "bends AsO₄ groups"}, {"frequency_cm-1": 298, "symmetry": "B2 (∥ b)", "relative_intensity": 2, "raman_active": true, "kinetic_energy": "O 79%"}, {"frequency_cm-1": 304, "symmetry": "B2 (∥ b)", "relative_intensity": 5, "raman_active": true, "kinetic_energy": "O 77%, As 18%"}, {"frequency_cm-1": 315, "symmetry": "B3 (∥ a)", "relative_intensity": 8, "raman_active": true, "kinetic_energy": "O 92%", "motion": "bends AsO₄ groups"}, {"frequency_cm-1": 315, "symmetry": "B1 (∥ c)", "relative_intensity": 0, "raman_active": true, "kinetic_energy": "O 67%, As 25%", "motion": "bends AsO₄ groups"}, {"frequency_cm-1": 318, "symmetry": "A", "relative_intensity": null, "raman_active": true, "kinetic_energy": "O 48%, As 30%, Sb 22%", "motion": "bends AsO₄ groups"}, {"frequency_cm-1": 321, "symmetry": "B2 (∥ b)", "relative_intensity": 0, "raman_active": true, "kinetic_energy": "O 75%", "motion": "bends AsO₄ groups"}, {"frequency_cm-1": 321, "symmetry": "A", "relative_intensity": null, "raman_active": true, "kinetic_energy": "O 88%", "motion": "bends AsO₄ groups"}, {"frequency_cm-1": 330, "symmetry": "B1 (∥ c)", "relative_intensity": 3, "raman_active": true, "kinetic_energy": "O 73%, Sb 15%", "motion": "bends AsO₄ groups"}, {"frequency_cm-1": 331, "symmetry": "A", "relative_intensity": null, "raman_active": true, "kinetic_energy": "O 69%, As 21%", "motion": "bends AsO₄ groups"}, {"frequency_cm-1": 348, "symmetry": "B3 (∥ a)", "relative_intensity": 2, "raman_active": true, "kinetic_energy": "O 58%, As 37%", "motion": "bends AsO₄ groups"}, {"frequency_cm-1": 350, "symmetry": "B1 (∥ c)", "relative_intensity": 0, "raman_active": true, "kinetic_energy": "O 67%, As 18%, Sb 15%"}, {"frequency_cm-1": 355, "symmetry": "B2 (∥ b)", "relative_intensity": 3, "raman_active": true, "kinetic_energy": "O 78%"}, {"frequency_cm-1": 396, "symmetry": "A", "relative_intensity": null, "raman_active": true, "kinetic_energy": "O 89%"}, {"frequency_cm-1": 402, "symmetry": "B1 (∥ c)", "relative_intensity": 1, "raman_active": true, "kinetic_energy": "O 76%, As 16%"}, {"frequency_cm-1": 408, "symmetry": "B3 (∥ a)", "relative_intensity": 3, "raman_active": true, "kinetic_energy": "O 88%"}, {"frequency_cm-1": 416, "symmetry": "B2 (∥ b)", "relative_intensity": 0, "raman_active": true, "kinetic_energy": "O 71%, As 16%"}, {"frequency_cm-1": 438, "symmetry": "B3 (∥ a)", "relative_intensity": 5, "raman_active": true, "kinetic_energy": "O 75%, Sb 17%"}, {"frequency_cm-1": 441, "symmetry": "A", "relative_intensity": null, "raman_active": true, "kinetic_energy": "O 81%"}, {"frequency_cm-1": 449, "symmetry": "B1 (∥ c)", "relative_intensity": 12, "raman_active": true, "kinetic_energy": "O 86%"}, {"frequency_cm-1": 449, "symmetry": "B2 (∥ b)", "relative_intensity": 11, "raman_active": true, "kinetic_energy": "O 79%"}, {"frequency_cm-1": 456, "symmetry": "A", "relative_intensity": null, "raman_active": true, "kinetic_energy": "O 77%", "motion": "stretches Sb–O"}, {"frequency_cm-1": 468, "symmetry": "B3 (∥ a)", "relative_intensity": 0, "raman_active": true, "kinetic_energy": "O 89%"}, {"frequency_cm-1": 474, "symmetry": "B2 (∥ b)", "relative_intensity": 8, "raman_active": true, "kinetic_energy": "O 79%, Sb 19%"}, {"frequency_cm-1": 483, "symmetry": "B1 (∥ c)", "relative_intensity": 4, "raman_active": true, "kinetic_energy": "O 75%, Sb 22%", "motion": "stretches Sb–O"}, {"frequency_cm-1": 499, "symmetry": "A", "relative_intensity": null, "raman_active": true, "kinetic_energy": "O 91%", "motion": "bends AsO₄ groups"}, {"frequency_cm-1": 507, "symmetry": "B3 (∥ a)", "relative_intensity": 0, "raman_active": true, "kinetic_energy": "O 87%", "motion": "bends AsO₄ groups"}, {"frequency_cm-1": 508, "symmetry": "B2 (∥ b)", "relative_intensity": 4, "raman_active": true, "kinetic_energy": "O 94%"}, {"frequency_cm-1": 510, "symmetry": "B1 (∥ c)", "relative_intensity": 3, "raman_active": true, "kinetic_energy": "O 91%"}, {"frequency_cm-1": 536, "symmetry": "B2 (∥ b)", "relative_intensity": 19, "raman_active": true, "kinetic_energy": "O 76%, As 18%", "motion": "bends AsO₄ groups"}, {"frequency_cm-1": 539, "symmetry": "A", "relative_intensity": null, "raman_active": true, "kinetic_energy": "O 71%, As 20%", "motion": "bends AsO₄ groups"}, {"frequency_cm-1": 546, "symmetry": "B1 (∥ c)", "relative_intensity": 9, "raman_active": true, "kinetic_energy": "O 77%, As 18%", "motion": "bends AsO₄ groups"}, {"frequency_cm-1": 580, "symmetry": "B3 (∥ a)", "relative_intensity": 3, "raman_active": true, "kinetic_energy": "O 75%", "motion": "bends AsO₄ groups"}, {"frequency_cm-1": 738, "symmetry": "B3 (∥ a)", "relative_intensity": 2, "raman_active": true, "kinetic_energy": "O 93%", "motion": "stretches Sb–O"}, {"frequency_cm-1": 738, "symmetry": "A", "relative_intensity": null, "raman_active": true, "kinetic_energy": "O 94%", "motion": "stretches Sb–O"}, {"frequency_cm-1": 771, "symmetry": "B2 (∥ b)", "relative_intensity": 4, "raman_active": true, "kinetic_energy": "O 89%", "motion": "stretches As–O antisymmetrically"}, {"frequency_cm-1": 772, "symmetry": "B1 (∥ c)", "relative_intensity": 3, "raman_active": true, "kinetic_energy": "O 90%", "motion": "stretches As–O antisymmetrically"}, {"frequency_cm-1": 780, "symmetry": "A", "relative_intensity": null, "raman_active": true, "kinetic_energy": "O 84%, As 16%", "motion": "stretches As–O antisymmetrically"}, {"frequency_cm-1": 799, "symmetry": "B1 (∥ c)", "relative_intensity": 100, "raman_active": true, "kinetic_energy": "O 87%", "motion": "stretches As–O antisymmetrically"}, {"frequency_cm-1": 806, "symmetry": "B3 (∥ a)", "relative_intensity": 77, "raman_active": true, "kinetic_energy": "O 84%, As 16%", "motion": "stretches As–O antisymmetrically"}, {"frequency_cm-1": 808, "symmetry": "B2 (∥ b)", "relative_intensity": 76, "raman_active": true, "kinetic_energy": "O 89%", "motion": "stretches As–O antisymmetrically"}, {"frequency_cm-1": 816, "symmetry": "A", "relative_intensity": null, "raman_active": true, "kinetic_energy": "O 86%", "motion": "stretches As–O antisymmetrically"}, {"frequency_cm-1": 837, "symmetry": "B2 (∥ b)", "relative_intensity": 8, "raman_active": true, "kinetic_energy": "O 87%", "motion": "stretches As–O antisymmetrically"}, {"frequency_cm-1": 838, "symmetry": "B1 (∥ c)", "relative_intensity": 2, "raman_active": true, "kinetic_energy": "O 87%", "motion": "stretches As–O antisymmetrically"}, {"frequency_cm-1": 846, "symmetry": "A", "relative_intensity": null, "raman_active": true, "kinetic_energy": "O 88%", "motion": "stretches As–O antisymmetrically"}, {"frequency_cm-1": 857, "symmetry": "B3 (∥ a)", "relative_intensity": 43, "raman_active": true, "kinetic_energy": "O 87%", "motion": "stretches As–O antisymmetrically"}, {"frequency_cm-1": 875, "symmetry": "B3 (∥ a)", "relative_intensity": 3, "raman_active": true, "kinetic_energy": "O 96%", "motion": "stretches As–O"}, {"frequency_cm-1": 888, "symmetry": "B1 (∥ c)", "relative_intensity": 3, "raman_active": true, "kinetic_energy": "O 92%", "motion": "stretches As–O"}, {"frequency_cm-1": 899, "symmetry": "B2 (∥ b)", "relative_intensity": 3, "raman_active": true, "kinetic_energy": "O 92%", "motion": "stretches As–O"}, {"frequency_cm-1": 922, "symmetry": "A", "relative_intensity": null, "raman_active": true, "kinetic_energy": "O 98%", "motion": "stretches As–O symmetrically"}, {"frequency_cm-1": 930, "symmetry": "B2 (∥ b)", "relative_intensity": 3, "raman_active": true, "kinetic_energy": "O 93%", "motion": "stretches As–O"}, {"frequency_cm-1": 934, "symmetry": "B1 (∥ c)", "relative_intensity": 2, "raman_active": true, "kinetic_energy": "O 93%", "motion": "stretches As–O"}, {"frequency_cm-1": 955, "symmetry": "B3 (∥ a)", "relative_intensity": 0, "raman_active": true, "kinetic_energy": "O 87%", "motion": "stretches As–O antisymmetrically"}]}, "ground_state": {"method": "r²SCAN", "program": "dft", "energy_above_hull_meV_per_atom": 0, "magnetic_order": "none"}, "notes_on_the_results": {"notes": ["The Born charges, as means over directions and each element's atoms, are 4.96 for Sb, 3.84 for As and −1.76 for O. A line's dipole needn't follow from the mean Born charges, since their principal values run from 2.64 to 4.93 for As and from −3.39 to −0.82 for O.", "The remaining notes are on the crystal's structure and ground state.", "Only estimates put some other structures of this formula higher, so one may still be lower. They rest partly on a stored DFT result in the DFT code's r²SCAN+rVV10, shifted by a fit to the scale of the DFT code's r²SCAN, and partly on a structure that a learned potential relaxed, and DFT didn't."]}, "run_times": {"this_property": ["r²SCAN DFPT Γ-point phonons, permittivity and Born charges with their ground state (28 atoms, 54 k-points, further k-points of its own for the field's response): 2.5 min on 16 vCPUs (AMD EPYC)."]}}